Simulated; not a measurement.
{"formula": "Y3SiN", "space_group": "Cmcm", "property": "electric field gradients and quadrupole couplings", "method": {"name": "r²SCAN", "program": "dft", "known_error": "In our tests on 74 crystals, none a known magnet or with a U, 83 quadrupole couplings lay typically 10% from the measured ones, but small ones can be far off, and in four salts with nearly degenerate d orbitals Fe's Mössbauer splittings were mostly 1.6 to 3 times too large."}, "notes": ["The gradients are for atoms at rest. Vzz is the tensor's principal value of largest size. A coupling is the size of eQVzz/h, for the isotope's tabulated quadrupole moment Q (Stone, IAEA, INDC(NDS)-0833, 2021). A site's number counts its element's sites in the structure's order.", "The gradients are those of the magnetic state, whose order, uneven filling of the orbitals or slight distortion can give a site a gradient or an asymmetry that the structure's symmetry forbids. Where it makes a site's atoms differ, the largest is given. An NQR line leaves out the hyperfine field of that order, which would split it."], "caution": "Some of these results are doubtful; see the notes after them.", "values": {"sites": {"Y1": {"Vzz_1e21_V_per_m2": -8.84, "asymmetry": 0.87}, "Y2": {"Vzz_1e21_V_per_m2": 5.07, "asymmetry": 0.02}, "Si": {"Vzz_1e21_V_per_m2": 2.53, "asymmetry": 0.25}, "N": {"Vzz_1e21_V_per_m2": 0.78, "asymmetry": 0.94, "Vzz_axis": "along a", "isotope": "14N", "quadrupole_coupling_size_MHz": 0.388, "highest_NQR_line_MHz": 0.382}}}, "structure": {"cell": {"a": 3.668, "b": 12.237, "c": 9.297}, "sites": [["Y", "4c", 0, 0.0569, 0.25], ["Y", "8f", 0, 0.3722, 0.0524], ["Si", "4c", 0, 0.7454, 0.25], ["N", "4a", 0, 0, 0]], "relaxed_in": "r²SCAN", "starting_structure": "a calculated one from the Alexandria database"}, "ground_state": {"method": "r²SCAN", "program": "dft", "energy_above_hull_meV_per_atom": 81, "magnetic_order": "antiferromagnetic"}, "notes_on_the_results": {"notes": ["By Löwdin's projections, N's p orbital along the axis of Vzz holds 1.39 electrons, and the two across it 1.43 each on average. These counts move charge from anions to cations, so they compare only between sites with like neighbours, and to about 0.03 electron. In our tests an imbalance of under 0.2 electron followed the gradient poorly.", "At Y1, Y2 and Si, a coarser mesh of k-points may change the gradient by up to a quarter, or by 0.04 × 10²¹ V/m² where it is small.", "Where the asymmetry is near 1, Vzz's sign and axis say little.", "The remaining notes are on the crystal's structure and ground state.", "Only some starts reach its moments, and DFT often gives such a metal moments that the real one lacks, so this one's may not be real."]}, "run_times": {"this_property": ["r²SCAN single point with electric field gradients, 2 runs (20 atoms, spin-polarised): 50 s (216 k-points) and 1.8 min (480 k-points) on 16 vCPUs (AMD EPYC).", "r²SCAN single point (20 atoms, 216 k-points, spin-polarised): 63 s on 16 vCPUs (AMD EPYC).", "Together these used 59 vCPU-minutes."]}}